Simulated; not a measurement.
{"series": "Capture at the (0/-1) level of interstitial Ir, in several hosts", "what_changes": "the host", "about": "These values are gathered from the members' own records, and the series may have further members that aren't given here. A pair of members is compared in the methods that have both. The methods disagree on it if two put it in opposite orders, each by more than any stated margin, and it's otherwise too close to tell if one is within that margin. Signs are counted likewise. A percentage is null where the mean size is within the margin. Agreement between methods doesn't show that they're right.", "quantities": [{"quantity": "the level above the valence band, in eV", "methods_and_checks": ["DFT, in supercells of 120 to 224 sites, with the screened hybrid HSE06, r²SCAN with 1/ε∞ of exact exchange (DD-r²SCAN), the middle-range hybrid HISS and plain r²SCAN. Each has its own band edges and its own curves, along the line between the two charges' minima. A small v is a vacancy. HSE06's levels passed their lab check, missing 55 measured ones, mostly in Si, Ge and GaN, by 0.13 eV on average (10% of the gap), while HISS's and r²SCAN's failed it. HSE06's differences within a host missed by 0.14 eV, nearly their own mean size, its only three in oxides were about 0.4 eV too shallow, and no gate oxide or silicon nitride was checked."], "members": [{"member": "Ir_i in silicon", "HSE06": 0.63, "DD-r²SCAN": 0.61, "HISS": 0.91}, {"member": "Ir_i in zinc-blende GaAs", "note": "Its own record has further notes.", "HSE06": 1.05, "DD-r²SCAN": 1.06, "HISS": 1.31, "r²SCAN": 0.83}, {"member": "Ir_i in 4H-SiC", "HSE06": 1.98, "DD-r²SCAN": 2.14, "HISS": 2.33, "r²SCAN": 1.61}, {"member": "Ir_i in wurtzite GaN", "HSE06": 2.59, "DD-r²SCAN": 2.83, "HISS": 3.09, "r²SCAN": 2.03}, {"member": "Ir_i in β-Si₃N₄", "note": "Its own record has further notes.", "HSE06": 3.29, "DD-r²SCAN": 4.01, "HISS": 4.13, "r²SCAN": 2.55}, {"member": "Ir_i in α-quartz SiO₂", "note": "Its own record has further notes.", "HSE06": 5.18, "DD-r²SCAN": 7.3, "HISS": 6.23, "r²SCAN": 4.23}, {"member": "Ir_i in α-Al₂O₃", "note": "0 is never the stable charge. Its own record has further notes.", "HSE06": 5.13, "DD-r²SCAN": 6.35, "HISS": 5.94, "r²SCAN": 4.3}]}, {"quantity": "the mean of the two charges' relaxation energies, in eV", "methods_and_checks": ["DFT, in supercells of 120 to 224 sites, with the screened hybrid HSE06, r²SCAN with 1/ε∞ of exact exchange (DD-r²SCAN), the middle-range hybrid HISS and plain r²SCAN. Each has its own band edges and its own curves, along the line between the two charges' minima. A small v is a vacancy. These missed their lab check: 20 in HSE06, mostly in GaN, were too large by 0.17 eV on average (53% of their mean), as an offset and not a factor, though changes within a host were good to 28%."], "members": [{"member": "Ir_i in silicon", "HSE06": 0.19, "DD-r²SCAN": 0.18, "r²SCAN": 0.14}, {"member": "Ir_i in zinc-blende GaAs", "note": "Its own record has further notes."}, {"member": "Ir_i in 4H-SiC", "HSE06": 0.54, "DD-r²SCAN": 0.55, "HISS": 0.67, "r²SCAN": 0.47}, {"member": "Ir_i in wurtzite GaN", "HSE06": 0.58, "DD-r²SCAN": 0.63, "HISS": 0.65, "r²SCAN": 0.55}, {"member": "Ir_i in β-Si₃N₄", "note": "Its own record has further notes.", "HSE06": 1.46, "DD-r²SCAN": 1.54, "HISS": 1.53, "r²SCAN": 1.41}, {"member": "Ir_i in α-quartz SiO₂", "note": "Its own record has further notes.", "DD-r²SCAN": 1.34, "HISS": 1.33, "r²SCAN": 1.28}, {"member": "Ir_i in α-Al₂O₃", "note": "0 is never the stable charge. Its own record has further notes.", "HSE06": 1.64, "DD-r²SCAN": 1.81, "HISS": 1.8, "r²SCAN": 1.61}]}, {"quantity": "the classical barrier to capturing an electron, in eV, where the level is in the gap and the curves give one under 2.5", "methods_and_checks": ["DFT, in supercells of 120 to 224 sites, with the screened hybrid HSE06, r²SCAN with 1/ε∞ of exact exchange (DD-r²SCAN), the middle-range hybrid HISS and plain r²SCAN. Each has its own band edges and its own curves, along the line between the two charges' minima. A small v is a vacancy. These missed their lab check: half of 16 in HSE06 were 0.12 to 2.3 eV where the measured activation energy is under 0.09, so a high one doesn't show that the real capture is slow."], "members": [{"member": "Ir_i in silicon"}, {"member": "Ir_i in zinc-blende GaAs", "note": "Its own record has further notes.", "HSE06": 0.0, "DD-r²SCAN": 0.0, "HISS": 0.01, "r²SCAN": 0.03}, {"member": "Ir_i in 4H-SiC"}, {"member": "Ir_i in wurtzite GaN", "HSE06": 0.0, "DD-r²SCAN": 0.02, "HISS": 0.03, "r²SCAN": 0.02}, {"member": "Ir_i in β-Si₃N₄", "note": "Its own record has further notes.", "HSE06": 0.52, "DD-r²SCAN": 1.12, "HISS": 0.47}, {"member": "Ir_i in α-quartz SiO₂", "note": "Its own record has further notes."}, {"member": "Ir_i in α-Al₂O₃", "note": "0 is never the stable charge. Its own record has further notes."}]}, {"quantity": "the classical barrier to capturing a hole, in eV, where the level is in the gap and the curves give one under 2.5", "methods_and_checks": ["DFT, in supercells of 120 to 224 sites, with the screened hybrid HSE06, r²SCAN with 1/ε∞ of exact exchange (DD-r²SCAN), the middle-range hybrid HISS and plain r²SCAN. Each has its own band edges and its own curves, along the line between the two charges' minima. A small v is a vacancy. These missed their lab check: half of 16 in HSE06 were 0.12 to 2.3 eV where the measured activation energy is under 0.09, so a high one doesn't show that the real capture is slow."], "members": [{"member": "Ir_i in silicon", "note": "HSE06's, DD-r²SCAN's and HISS's rest on an extended curve."}, {"member": "Ir_i in zinc-blende GaAs", "note": "Its own record has further notes. HSE06's is not found, as the level stops moving."}, {"member": "Ir_i in 4H-SiC", "note": "HSE06's, DD-r²SCAN's and r²SCAN's rest on an extended curve."}, {"member": "Ir_i in wurtzite GaN", "note": "HSE06's and r²SCAN's rest on an extended curve."}, {"member": "Ir_i in β-Si₃N₄", "note": "Its own record has further notes. HSE06's, DD-r²SCAN's, HISS's and r²SCAN's rest on an extended curve."}, {"member": "Ir_i in α-quartz SiO₂", "note": "Its own record has further notes. HSE06's is over 2.5."}, {"member": "Ir_i in α-Al₂O₃", "note": "0 is never the stable charge. Its own record has further notes. HSE06's is over 2.5. r²SCAN's rests on an extended curve."}]}]}